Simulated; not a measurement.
{"material": "amorphous SiO₂/largely crystalline HfO₂ with an oxide layer of 75% Ti and 25% Ce", "family": "dipole layers between amorphous silica and largely crystalline hafnia", "design": {"dopant": "Ti", "codopant": "Ce", "share": 25}, "added_cations_1e14_per_cm2": {"Ce": 1.81, "Ti": 5.44}, "method": "Learned potentials made this structure. NEP89 quenched the two films, and PET-MAD relaxed them, and then, with every mass set to 25 u, melted the middle of the stack at 5000 K, held it at 3200 K for 4.5 ps, cooled it to 1400 K in 9 ps and then to 100 K, and relaxed it. r²SCAN at 500 eV (PAW, Γ point, dipole correction) then relaxed it for up to 12 steps, towards 0.12 eV/Å. Atoms tagged 0 stayed where the potentials put them, and those tagged 2 moved as one body. The undoped stacks' and crystalline oxides' values were calculated beforehand in the DFT code, with the same PAW files. A threshold shift is the vacuum step of a blank, which is the same stack with a layer of HfO₂, less this stack's.", "check_against_measurements": "This method missed its check: for six elements, differences between mean shifts were 0.32 V off, where 0.25 was allowed and predicting no change gives 0.44. That supports a large change's direction, and not its size. The other quantities are unchecked. No measured shift was compared for Ce. Measured with Ti alone, in other stacks: about +0.25 V for 1 nm of its oxide (Maeng et al., Applied Physics Letters 96, 082905, 2010).", "limits": "There is no silicon channel, gate metal or fixed charge, and the layer was put at the interface by hand. The potentials have no explicit long-range electrostatics. PET-MAD's energies favour large dipoles more than r²SCAN's do, so it probably exaggerates differences between layers. The slab's free faces can set its gap. The melt's height is fixed by an assumed volume for each oxide, which the added thickness mostly repeats.", "note": "This is one small glass. Its step scatters from glass to glass by 0.6 to 1.2 V, depending on the layer, so only the mean of many is a prediction. A state's shares are as the DFT code divides it among the atoms, and another division would give other shares.", "zero_of_the_shifts": "The blank only adds HfO₂ to HfO₂, which should shift nothing, yet its vacuum step lies 0.26 ± 0.05 V from that of the stack with no layer, for an unknown cause. So the zero of these shifts is unsure by about that much, and those from the blank were mostly more negative than the measured ones.", "threshold_shift_of_all_cells_V": {"mean": -0.278, "standard_error": 0.061, "cells": 122, "mean_from_the_stack_with_no_layer": -0.015}, "r2SCAN": {"vacuum_step_hafnia_less_silica_eV": -0.683, "slab_gap_eV": 1.532, "highest_filled_state_shares": {"O": 0.94, "Si": 0.0, "Hf": 0.04, "Ti": 0.01, "Ce": 0.0}, "lowest_empty_state_shares": {"O": 0.04, "Si": 0.0, "Hf": 0.0, "Ti": 0.0, "Ce": 0.96}, "threshold_shift_V": -0.656, "largest_force_left_eV_per_angstrom": 0.156, "dopants": {"Ce": {"effective_coordination_number": 4.43, "oxygen_bond_angstrom": 2.177, "share_of_its_oxygens_on_Si": 0.3, "share_of_its_oxygens_on_Hf": 0.7}, "Ti": {"effective_coordination_number": 4.62, "oxygen_bond_angstrom": 1.908, "share_of_its_oxygens_on_Si": 0.38, "share_of_its_oxygens_on_Hf": 0.58}}, "Si_O_Si_bridges": 41, "oxygens_on_one_Si": 14, "O_O_bonds": 0}, "structure_from_the_learned_potentials": {"cell_angstrom": [10.5, 10.5, 30.0], "elements": "O Si O O O O Si O O O Si O O O Si O O Si O Si O Si O O O Si O Si Si O Si Si O O O O Si O O O O O Si O O O O O Si Si Si Si O O O O O O O O Si O O Si Si Si O O Si O Si O Hf O O O Hf Hf Hf O O O Hf Hf O O O Hf Hf O O Hf O O O O Hf O O Hf Hf Hf O O O O O O Hf O Hf O O O O O Hf O Hf Hf O Hf O Hf O O O O O O Hf O Hf O O O O O Hf Hf O O O O Ti Ce O O Ti O O O Ti Ti O O Ti O Ti O O O O O O O O Ce", "tags": "101011110110010110111010100010111101110000100001001010100100000101101100222222211122122112121111122112221122211121212121212121212211221212111211111111111111111111111111", "positions_angstrom": [[6.182, 7.952, 14.812], [9.276, 6.598, 9.214], [2.859, 8.881, 13.704], [2.996, 5.014, 5.496], [6.824, 2.958, 11.065], [9.629, 2.013, 13.308], [9.485, 3.634, 13.231], [7.32, 10.229, 14.185], [1.563, 6.036, 7.227], [8.51, 6.184, 10.579], [3.697, 10.05, 13.013], [9.256, 2.443, 7.781], [2.486, 1.594, 9.221], [3.642, 2.338, 16.1], [8.118, 1.306, 7.67], [7.216, 0.419, 11.521], [1.009, 7.073, 12.141], [5.619, 5.34, 8.768], [0.01, 5.739, 17.1], [3.442, 0.622, 10.215], [6.115, 1.875, 13.326], [3.418, 9.474, 7.75], [2.634, 10.344, 16.14], [8.483, 7.932, 8.695], [6.142, 9.808, 16.601], [4.455, 5.193, 6.199], [5.246, 6.572, 5.837], [1.819, 4.564, 6.564], [7.026, 9.198, 15.411], [4.248, 5.209, 7.857], [2.932, 1.168, 15.264], [0.756, 3.574, 10.77], [7.85, 3.904, 13.397], [9.975, 4.078, 11.727], [0.328, 7.123, 9.16], [8.848, 8.44, 11.826], [6.462, 0.297, 12.958], [1.897, 4.694, 11.162], [0.644, 3.569, 9.068], [4.739, 2.2, 7.914], [10.146, 8.079, 6.786], [4.772, 8.794, 7.175], [8.046, 7.033, 11.88], [6.522, 4.073, 8.248], [7.016, 1.912, 6.636], [3.622, 9.763, 9.353], [6.17, 6.789, 8.295], [4.927, 1.269, 10.441], [5.922, 2.996, 7.157], [5.887, 7.631, 6.922], [6.549, 1.455, 10.46], [8.675, 8.676, 7.27], [3.93, 0.752, 14.065], [8.685, 10.321, 7.318], [1.023, 2.097, 11.409], [0.257, 4.085, 6.461], [2.465, 3.141, 7.085], [8.683, 6.558, 13.305], [2.119, 8.528, 7.604], [7.323, 1.287, 9.085], [10.026, 3.853, 7.914], [3.101, 0.407, 7.018], [5.366, 3.873, 5.897], [5.158, 5.778, 11.778], [0.922, 7.451, 7.666], [6.553, 3.246, 12.628], [5.475, 4.501, 12.795], [9.201, 5.213, 8.315], [2.137, 5.886, 12.262], [5.272, 5.229, 10.298], [3.167, 1.871, 7.765], [7.318, 8.254, 6.432], [9.707, 2.403, 22.974], [8.352, 9.407, 24.434], [3.101, 5.903, 24.444], [8.351, 5.902, 24.436], [9.719, 5.902, 22.967], [7.05, 4.15, 24.073], [9.719, 9.404, 22.966], [4.202, 5.856, 20.837], [4.592, 7.561, 18.596], [7.013, 9.213, 20.009], [1.805, 7.652, 24.074], [7.056, 7.653, 24.066], [9.487, 9.425, 20.805], [8.293, 0.667, 22.484], [5.902, 2.405, 24.502], [10.468, 2.296, 18.816], [8.136, 7.575, 20.391], [3.043, 4.145, 22.493], [9.508, 5.94, 20.896], [1.797, 0.655, 24.081], [0.482, 8.737, 17.145], [8.2, 6.007, 16.149], [1.132, 0.847, 19.952], [7.005, 5.98, 20.315], [3.022, 7.595, 20.229], [0.649, 2.403, 24.504], [5.572, 4.15, 22.689], [5.529, 2.616, 19.236], [0.503, 5.835, 19.381], [4.467, 5.903, 22.972], [0.323, 4.15, 22.691], [5.911, 5.908, 24.494], [7.05, 3.883, 18.475], [9.426, 0.472, 18.754], [3.056, 7.655, 22.49], [5.571, 0.657, 22.69], [4.455, 2.404, 22.981], [3.987, 2.558, 20.804], [1.91, 8.644, 15.486], [0.941, 7.773, 20.001], [5.912, 9.401, 24.496], [2.302, 4.637, 16.477], [5.582, 7.654, 22.678], [2.944, 7.182, 16.119], [7.05, 0.656, 24.073], [6.669, 0.969, 18.871], [4.466, 9.405, 22.974], [0.442, 9.519, 19.125], [3.093, 2.406, 24.462], [3.037, 0.61, 20.34], [8.294, 4.144, 22.485], [7.975, 4.25, 20.446], [0.66, 5.906, 24.498], [4.214, 9.431, 20.861], [3.101, 9.406, 24.446], [4.114, 4.065, 18.534], [0.323, 0.657, 22.69], [3.042, 0.667, 22.495], [3.945, 6.033, 17.389], [6.767, 2.624, 20.786], [1.798, 4.15, 24.08], [8.344, 2.405, 24.453], [6.4, 6.821, 12.061], [0.334, 7.654, 22.681], [2.53, 9.418, 19.146], [8.307, 7.655, 22.48], [8.118, 0.605, 20.291], [8.624, 4.374, 17.302], [1.59, 1.572, 14.369], [0.659, 9.4, 24.497], [0.319, 7.281, 14.906], [9.189, 7.438, 18.611], [2.985, 4.489, 20.492], [5.359, 9.66, 18.529], [4.121, 1.15, 18.717], [8.466, 8.686, 15.958], [1.025, 5.385, 15.308], [5.235, 9.776, 12.595], [9.37, 2.336, 20.712], [3.702, 6.382, 12.057], [0.622, 1.071, 12.952], [10.221, 7.989, 13.056], [1.425, 1.921, 17.47], [9.539, 4.32, 19.071], [9.586, 7.499, 16.78], [1.676, 5.625, 21.03], [2.704, 3.12, 17.477], [1.562, 3.739, 19.274], [2.872, 0.167, 11.692], [2.049, 5.374, 13.798], [9.418, 2.688, 17.072], [5.386, 5.363, 16.137], [2.472, 6.165, 18.786], [0.253, 9.741, 13.313], [10.205, 4.333, 14.528], [6.679, 5.965, 14.693]]}, "structure_after_r2SCAN": {"cell_angstrom": [10.5, 10.5, 30.0], "elements": "O Si O O O O Si O O O Si O O O Si O O Si O Si O Si O O O Si O Si Si O Si Si O O O O Si O O O O O Si O O O O O Si Si Si Si O O O O O O O O Si O O Si Si Si O O Si O Si O Hf O O O Hf Hf Hf O O O Hf Hf O O O Hf Hf O O Hf O O O O Hf O O Hf Hf Hf O O O O O O Hf O Hf O O O O O Hf O Hf Hf O Hf O Hf O O O O O O Hf O Hf O O O O O Hf Hf O O O O Ti Ce O O Ti O O O Ti Ti O O Ti O Ti O O O O O O O O Ce", "tags": "101011110110010110111010100010111101110000100001001010100100000101101100222222211122122112121111122112221122211121212121212121212211221212111211111111111111111111111111", "positions_angstrom": [[6.113, 8.152, 14.703], [9.276, 6.598, 9.214], [2.967, 8.879, 13.636], [2.996, 5.014, 5.496], [6.808, 3.07, 11.004], [9.68, 2.134, 13.358], [9.525, 3.761, 13.248], [7.364, 10.386, 14.134], [1.563, 6.036, 7.227], [8.497, 6.218, 10.577], [3.772, 10.074, 12.952], [9.256, 2.443, 7.781], [2.486, 1.594, 9.221], [3.685, 2.396, 15.991], [8.118, 1.306, 7.67], [7.287, 0.569, 11.514], [1.008, 7.143, 12.077], [5.619, 5.34, 8.768], [-0.008, 5.915, 16.993], [3.465, 0.639, 10.2], [6.122, 2.015, 13.276], [3.418, 9.474, 7.75], [2.72, 10.342, 16.032], [8.483, 7.932, 8.695], [6.013, 10.057, 16.453], [4.455, 5.193, 6.199], [5.246, 6.572, 5.837], [1.819, 4.564, 6.564], [6.945, 9.386, 15.342], [4.248, 5.209, 7.857], [3.014, 1.191, 15.188], [0.773, 3.628, 10.766], [7.879, 4.023, 13.329], [10.013, 4.159, 11.725], [0.328, 7.123, 9.16], [8.857, 8.544, 11.706], [6.489, 0.436, 12.917], [1.919, 4.759, 11.098], [0.644, 3.569, 9.068], [4.739, 2.2, 7.914], [10.146, 8.079, 6.786], [4.772, 8.794, 7.175], [8.012, 7.163, 11.806], [6.522, 4.073, 8.248], [7.016, 1.912, 6.636], [3.622, 9.763, 9.353], [6.17, 6.789, 8.295], [4.942, 1.31, 10.421], [5.922, 2.996, 7.157], [5.887, 7.631, 6.922], [6.556, 1.544, 10.444], [8.675, 8.676, 7.27], [4.017, 0.775, 14.001], [8.685, 10.321, 7.318], [1.051, 2.159, 11.418], [0.257, 4.085, 6.461], [2.465, 3.141, 7.085], [8.612, 6.731, 13.255], [2.119, 8.528, 7.604], [7.323, 1.287, 9.085], [10.026, 3.853, 7.914], [3.101, 0.407, 7.018], [5.366, 3.873, 5.897], [5.145, 5.886, 11.728], [0.922, 7.451, 7.666], [6.577, 3.38, 12.572], [5.505, 4.639, 12.763], [9.201, 5.213, 8.315], [2.131, 5.952, 12.206], [5.246, 5.249, 10.285], [3.167, 1.871, 7.765], [7.318, 8.254, 6.432], [9.564, 2.597, 22.803], [8.209, 9.601, 24.264], [2.959, 6.096, 24.274], [8.209, 6.096, 24.265], [9.577, 6.096, 22.797], [6.908, 4.344, 23.903], [9.577, 9.598, 22.795], [4.038, 6.083, 20.676], [4.416, 7.743, 18.33], [6.87, 9.35, 19.763], [1.662, 7.846, 23.904], [6.914, 7.847, 23.895], [9.342, 9.59, 20.627], [8.151, 0.861, 22.313], [5.759, 2.599, 24.332], [10.427, 2.437, 18.696], [8.012, 7.759, 20.221], [2.901, 4.339, 22.322], [9.375, 6.145, 20.725], [1.654, 0.849, 23.911], [0.439, 8.908, 16.978], [8.151, 6.184, 16.072], [0.996, 0.975, 19.872], [6.915, 6.148, 20.062], [2.955, 7.819, 20.061], [0.507, 2.597, 24.333], [5.43, 4.344, 22.519], [5.472, 2.839, 19.087], [0.359, 6.139, 19.216], [4.325, 6.097, 22.801], [0.181, 4.344, 22.52], [5.769, 6.102, 24.323], [7.069, 3.993, 18.265], [9.324, 0.628, 18.59], [2.913, 7.849, 22.319], [5.429, 0.851, 22.519], [4.312, 2.598, 22.81], [3.919, 2.73, 20.666], [1.812, 8.753, 15.302], [0.908, 8.004, 19.918], [5.77, 9.595, 24.325], [2.263, 4.594, 16.431], [5.44, 7.848, 22.507], [2.559, 7.067, 15.934], [6.908, 0.85, 23.902], [6.484, 1.122, 18.772], [4.324, 9.598, 22.803], [0.349, 9.694, 18.954], [2.95, 2.6, 24.292], [2.913, 0.835, 20.19], [8.152, 4.338, 22.315], [7.923, 4.442, 20.255], [0.518, 6.1, 24.328], [4.113, 9.644, 20.667], [2.958, 9.6, 24.275], [4.087, 4.283, 18.393], [0.181, 0.851, 22.52], [2.9, 0.86, 22.324], [3.787, 6.075, 17.262], [6.672, 2.871, 20.632], [1.656, 4.344, 23.91], [8.201, 2.599, 24.282], [6.363, 6.966, 11.954], [0.191, 7.848, 22.51], [2.451, 9.651, 18.949], [8.164, 7.849, 22.31], [8.009, 0.752, 20.112], [8.672, 4.497, 17.126], [1.669, 1.617, 14.314], [0.517, 9.594, 24.326], [0.176, 7.451, 14.786], [9.208, 7.637, 18.493], [2.838, 4.657, 20.33], [5.162, 9.838, 18.345], [3.915, 1.486, 18.516], [8.332, 8.846, 15.98], [1.15, 5.521, 15.322], [5.314, 9.868, 12.504], [9.253, 2.5, 20.516], [3.687, 6.479, 11.991], [0.629, 1.154, 12.957], [10.21, 8.077, 12.97], [1.383, 1.87, 17.336], [9.551, 4.481, 18.915], [9.544, 7.659, 16.615], [1.452, 5.661, 20.842], [2.717, 2.988, 17.454], [1.618, 3.672, 19.123], [2.904, 0.193, 11.67], [2.056, 5.416, 13.723], [9.465, 2.816, 16.921], [5.264, 5.573, 15.994], [2.339, 6.31, 18.678], [0.343, 9.785, 13.364], [10.187, 4.51, 14.526], [6.641, 6.154, 14.614]]}, "run_times": ["melt and quench of 2 cells with the learned potential PET-MAD, 64 runs (168 atoms): 2,931 to 5,860 s each on 4 vCPUs (AMD EPYC).", "r²SCAN relaxation, 128 runs (168 atoms): 215 to 11,271 s each on 16 vCPUs (AMD EPYC, Intel Xeon).", "HSE06 single point, 4 runs (168 atoms): 455 to 694 s each on 16 vCPUs (AMD EPYC)."]}